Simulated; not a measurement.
{"formula": "Cu2HgSiTe2S2", "space_group": "C2", "property": "point defect", "of": {"defect": "S vacancy"}, "method": {"name": "HSE06 supercell at one k-point, with the atoms held where r²SCAN left them after a search in PBEsol, and corrected for its size", "program": "VASP 6.6.1, with our DFT code for the band gap and the permittivities, and pydefect 0.10.1 for the correction", "known_error": "Seven anion vacancies' levels were 0.5 eV from measured ones on average."}, "notes": ["Only the nearest neighbours are listed, so longer bonds may be left out.", "The remaining notes are on the crystal's structure and ground state.", "r²SCAN puts Cu's and Ag's filled d levels too high, so such a compound's gap is typically 0.6 to 1.1 eV too narrow, and can close."], "caution": "Some of these results are doubtful; see the notes after them.", "structure": {"cell": {"a": 12.314, "b": 5.816, "c": 5.8, "beta": 116.01}, "sites": [["Cu", "4c", 0.2499, 0, 0.3033], ["Hg", "2a", 0, 0.5007, 0], ["Si", "2b", 0, 0.0482, 0.5], ["Te", "4c", 0.1412, 0.7927, 0.861], ["S", "4c", 0.1261, 0.2376, 0.4032]], "relaxed_in": "r²SCAN", "starting_structure": "a calculated one from the Open Quantum Materials Database"}, "values": {"host_band_gap_eV": 1.01, "stable_charges": [0], "further_charges_may_be_stable": true, "transition_levels": []}, "ground_state": {"method": "r²SCAN", "program": "our DFT code", "energy_above_hull_meV_per_atom": 76, "magnetic_order": "none"}, "notes_on_the_results": {"notes": ["Charges from +2 to 0 were calculated, in a supercell of 48 atoms whose images lie 10.8 Å apart. There, at one mean-value k-point, away from Γ, VASP relaxed seven defect structures with PBEsol, and then, with r²SCAN, the best at each charge that the defect held. A relaxation stops, often at its first step in the second functional, once it is predicted to gain under 4 meV more in the first or 8 meV in the second, and that gain is counted. One that runs out of steps may have up to 50 meV left. The size correction (after Kumagai and Oba) uses a static permittivity of 12.1 to 15.4 by axis, from our DFT code's perturbation theory with r²SCAN. That functional gives this crystal a direct gap of only 0.39 eV, so the permittivity is a rough one, from a coarse k-mesh that avoids the points of high symmetry.", "VASP then ran HSE06 on two of the defect's structures and on the perfect cell, with the atoms held. Those are the states that were stable in r²SCAN or might become so, and the hybrid hasn't tested any other charge. The valence-band top is the perfect cell's highest level, moved by r²SCAN's step from its k-point to the true top, and the gap of 1.0 eV is HSE06's by our DFT code. These values leave out spin–orbit coupling, which narrows the ground state's gap by 0.04 eV.", "The defect is neutral at every Fermi level, with no level found in the gap. No positive state was found to be stable in the gap (though the crossing (+2/0) lies only 0.11 eV inside the valence band). No negative state was found to be stable in the gap.", "Counting from the valence-band top, the study from r²SCAN's energies, in the same gap, has no level in the gap.", "At a charge of 0, one Hg atom nearby moves 1.2 Å towards the site, and then has 1 Si at 2.62 Å, 1 Te at 3.03 Å and 1 S at 3.14 Å.", "No run was made at a negative charge, since the search stops where PBEsol shows no level of the defect's own for more electrons, so such a state isn't ruled out. Not every starting structure settled in the search for a distortion that traps an electron at a charge of +2, so a lower state at a charge of +1 may have been missed."]}, "run_times": {"this_property": ["Our DFT code, r²SCAN single point (8 atoms, 48 k-points): 9 s on 4 vCPUs (AMD EPYC).", "Our DFT code, HSE06 single point with band energies (8 atoms, 75 k-points, bands at 2 k-points): 3.2 min on 16 vCPUs (Intel Xeon).", "Our DFT code, r²SCAN single point with band energies (8 atoms, 5×5×5 k-mesh, bands at 4 k-points): 17 s on 4 vCPUs (AMD EPYC).", "Our DFT code, r²SCAN DFPT permittivity and Born charges with their ground state (8 atoms, 50 k-points): 2.5 min on 16 vCPUs (AMD EPYC).", "Our DFT code, r²SCAN DFPT Γ-point phonons with their ground state (8 atoms, 50 k-points): 13 min on 16 vCPUs (Intel Xeon).", "pydefect, finite-size charge corrections, 6 runs: 2 to 3 s each on 4 vCPUs (AMD EPYC), summing to 15 s.", "Its runs, timed or not, include those on the perfect crystal, and the semilocal search for the defect's structures."]}}